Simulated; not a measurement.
{"formula": "La2Ni4SnAs3", "space_group": "P-4m2", "property": "optical response and colour of a metal", "method": {"name": "r²SCAN", "program": "dft", "known_error": "In our tests on 21 metals, its reflectance near 633 nm missed the measured one by 4 percentage points in the median, but by 19 to 28 in copper, TiN and AuAl₂, and in an earlier test by 38 in VN."}, "notes": ["The spectrum is that of independent particles, without local fields or spin–orbit coupling. The free electrons' damping isn't calculated, but taken as 0.1 eV. The transitions between bands are smeared by 0.1 eV, and their lifetimes, which would smooth peaks and dips, are left out.", "A reflectance is a flat surface's at normal incidence, and the colour is that of its mirror reflection in daylight. They and ε are means over polarisations. The film is free-standing and has that mean ε, and the sunlight is AM1.5G. The sphere is far smaller than the wavelength, and a value for a range is a mean over photon energy. The dip is the lowest clear local minimum from 390 to 750 nm, and its place is only rough.", "r²SCAN misplaces the f levels of La, so the transitions from or to them are unreliable.", "The lowest plasmon is taken as the first energy at which ε₁ rises through zero with an ε₂ under 2, or under 5 if that zero is sharp. The strongest peak of energy loss can lie far higher. Over 8 eV ε₁ often grazes zero, so the plasmon can be many eV wide, and another zero could have counted. Its energy hasn't been tested against measurement."], "structure": {"cell": {"a": 4.242, "c": 9.869}, "sites": [["La", "2g", 0, 0.5, 0.2337], ["Ni", "1a", 0, 0, 0], ["Ni", "1b", 0.5, 0.5, 0], ["Ni", "2g", 0, 0.5, 0.6355], ["Sn", "1c", 0.5, 0.5, 0.5], ["As", "1d", 0, 0, 0.5], ["As", "2g", 0, 0.5, 0.8766]], "relaxed_in": "r²SCAN", "starting_structure": "a calculated one from the Alexandria database"}, "values": {"unscreened_plasma_energy_of_free_electrons_eV": 3.68, "least_unscreened_plasma_energy_over_polarisations_eV": 2.8, "polarisation_of_plasmon_and_onset": "across c", "lowest_plasmon_eV": 15.18, "interband_onset_eV": null, "reflectance_percent": {"450 nm": 41, "550 nm": 45, "633 nm": 47, "650 nm": 47}, "permittivity_at_633_nm": {"ε1": 2.7, "ε2": 14}, "dip_in_reflectance": {"wavelength_nm": 410, "reflectance_percent": 37}, "interband_ε2": {"0.5 eV": 53, "0.75 eV": 32, "1 eV": 19, "1.25 eV": 19, "1.5 eV": 16, "2 eV": 14, "3 eV": 9.7, "5 eV": 7.9}, "colour_CIELAB": {"L*": 73, "a*": 0, "b*": 4, "C*": 4}, "sunlight_absorbed_by_an_opaque_piece_percent": 48, "daylight_through_a_10_nm_film_percent": 32, "width_of_hyperbolic_range_eV": 0.0, "absorption_of_a_small_sphere_in_water_um2_per_um3": {"400 to 700 nm": 17, "700 to 1350 nm": 7.8}, "mean_interband_ε2_from_800_to_2500_nm": 25}, "ground_state": {"method": "r²SCAN", "program": "dft", "energy_above_hull_meV_per_atom": 71, "magnetic_order": "none"}, "notes_on_the_results": {"notes": ["The free electrons' plasma energy is 3.68 eV (4.0 across c and 2.8 along c). The plasmon is given for light polarised across c, where the crystal conducts best. That polarisation's ε₁ first rises through zero at 1.43 eV, but with an ε₂ of 19 that is too damped to count as a plasmon. The lowest zero that is sharp, or has little loss, is the plasmon at 15.18 eV.", "Up to 8 eV, the mean ε₂ of the transitions between bands has local peaks of 12 at 4.2 eV and 10 at 5.9 eV. For light polarised across c, the ε₂ of the transitions between bands is already over 1 at 0.3 eV, the lowest energy that is looked at, so no onset is given. A clear window, in which it stays under 1 just above the plasmon, is looked for only where the plasmon lies under 5 eV.", "At 633 nm, by axis, ε is −0.33 + 15i across c and 8.7 + 14i along c. Depending on the polarisation, it reflects 49% across c and 42% along c, a contrast of 7 points.", "The absorption of a small sphere of it in water has no strong, clear peak between 0.5 and 5 eV, but rises to 55 μm² per μm³ by 5 eV. The sphere's plasmon needs ε₁ near −3.5 and a small ε₂.", "From 4.27 eV to 5.08 eV, ε₁ is negative for one polarisation and positive for another, and that is the widest of several such stretches. But to count as hyperbolic it has to be larger in size than ε₂ in both, and no such range is 0.05 eV wide. Within that stretch it comes nearest at 4.71 eV, where ε is −1.2 + 8.7i across c and 1.1 + 7.9i along c."]}, "run_times": {"this_property": ["r²SCAN single point with independent-particle optics (10 atoms, 300 k-points, 75-point k-mesh for the optics, 175 bands, k·p interpolation between the k-points): 79 s on 4 vCPUs (AMD EPYC)."]}}